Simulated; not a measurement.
{"formula": "Nd(SO4)(OH)", "space_group": "P2_1/c", "property": "point defect", "of": {"defect": "Hf on Nd's site"}, "method": {"name": "HSE06 supercell at one k-point, with the atoms held where r²SCAN left them after a search in PBEsol, and corrected for its size", "program": "VASP 6.6.1, with our DFT code for the band gap and the permittivities, and pydefect 0.10.1 for the correction"}, "notes": ["Charges from +1 to −1 were calculated, in a supercell of 128 atoms whose images lie 9.6 Å apart. There, at one mean-value k-point, away from Γ, VASP relaxed twelve defect structures with PBEsol, and then, with r²SCAN, the best at each charge that the defect held. A relaxation stops, often at its first step in the second functional, once it is predicted to gain under 4 meV more in the first or 8 meV in the second, and that gain is counted. One that runs out of steps may have up to 50 meV left. The size correction (after Kumagai and Oba) uses a static permittivity of 7.7 to 10.5 by axis.", "Where Hf has a partly filled d or f shell, its levels are less sure, since its structures and spins come from semilocal functionals, and a hybrid too can misplace such a shell.", "Each charge's spin was chosen at a k-point that splits degenerate levels, and in PBEsol unless another came close there, so a higher one may be the true one. Only the nearest neighbours are listed, so longer bonds may be left out.", "Spin–orbit coupling is left out, though it is strong in the 5d shell of Hf, so any level or spin that involves that shell is less sure.", "The remaining notes are on the crystal's structure and ground state.", "Nd is calculated as trivalent, with its 4f electrons held in the core, so their moment and levels are left out. Its PAW file is pslibrary's, regenerated with an added f projector that was set by agreement with VASP.", "The gap in r²SCAN is usually too narrow, but the 4f levels that are left out, above all Pr's and Tb's, can really lie inside a wide gap, and make the real one narrower still."], "caution": "Some of these results are doubtful; see the notes after them.", "values": {"host_band_gap_eV": 7.38, "stable_charges": [1, -1], "transition_levels": [{"charges": "+1/-1", "above_valence_band_eV": 5.23, "below_conduction_band_eV": 2.15}]}, "structure": {"cell": {"a": 4.491, "b": 12.491, "c": 7.043, "beta": 111.34}, "sites": [["Nd", "4e", 0.1642, 0.0644, 0.3019], ["H", "4e", 0.2101, 0.6543, 0.9742], ["S", "4e", 0.4052, 0.1455, 0.8869], ["O", "4e", 0.198, 0.0687, 0.9488], ["O", "4e", 0.2278, 0.2455, 0.8185], ["O", "4e", 0.2363, 0.5852, 0.0413], ["O", "4e", 0.3014, 0.6654, 0.4386], ["O", "4e", 0.4717, 0.0963, 0.7157]], "relaxed_in": "r²SCAN", "starting_structure": "a measured one from the Crystallography Open Database"}, "ground_state": {"method": "r²SCAN", "program": "our DFT code", "energy_above_hull_meV_per_atom": 0, "magnetic_order_without_4f_moments": "none"}, "notes_on_the_results": {"notes": ["VASP then ran HSE06 on three of the defect's structures and on the perfect cell, with the atoms held. Those are the states that were stable in r²SCAN or might become so, with any other spin that lay lowest in PBEsol but that neither of the two could hold, and the hybrid hasn't tested any other charge. The valence-band top is the perfect cell's highest level, moved by r²SCAN's step from its k-point to the true top, and the gap of 7.4 eV is HSE06's by our DFT code. The 4f electrons of Nd are held in the core, so any band edge, level or trapping that they would bring is left out.", "As the Fermi level rises through the gap, the defect's charge goes from +1 to −1. (+1/−1) lies 5.23 eV above the valence-band top and 2.15 eV below the conduction-band bottom. It takes more than one electron at once (negative U), and there the charge 0 lies 0.38 eV higher.", "Counting from the valence-band top, the study from r²SCAN's energies, in the same gap, has (+1/−1) at 5.20 eV.", "At a charge of +1, it has 8 O at 2.11 to 2.50 Å and 1 H at 2.59 Å, where Nd had 9 O at 2.39 to 2.76 Å and 1 H at 2.90 Å (of which 1 O is now 3.25 Å away). At a charge of −1, it has 7 O at 1.87 to 2.38 Å, where Nd had 9 O at 2.39 to 2.76 Å and 1 H at 2.90 Å (of which 1 H is now 3.70 Å away and 2 O are now 2.84 to 3.76 Å away), and lies 0.3 Å off the site, and one H atom has moved 1.3 Å off its site.", "HSE06 often makes so wide a gap too narrow, by a few tenths of an eV or, in the widest, by over 2 eV, so levels may lie further from one edge or both than is given, and one just inside the true gap may be missed."], "on_the_method": {"known_error": "Twenty donors' levels were 0.13 eV from measured ones on average, but the eight deeper than 0.1 eV were 0.3 off and the worst 1.2."}}, "run_times": {"this_property": ["Our DFT code, r²SCAN single point (32 atoms, 24 k-points): 28 s on 4 vCPUs (Intel Xeon).", "Our DFT code, HSE06 single point with band energies (32 atoms, 12 k-points, bands at 4 k-points): 2.2 min on 16 vCPUs (Intel Xeon).", "Our DFT code, r²SCAN single point with band energies (32 atoms, 56 k-points, bands at 4 k-points): 10 s on 16 vCPUs (Intel Xeon).", "Our DFT code, r²SCAN DFPT Γ-point phonons, permittivity and Born charges with their ground state (32 atoms, 24 k-points): 18 min on 16 vCPUs (Intel Xeon).", "pydefect, finite-size charge corrections, 13 runs: 2 to 4 s each on 4 vCPUs, summing to 40 s.", "Its runs, timed or not, include those on the perfect crystal, and the semilocal search for the defect's structures."]}}